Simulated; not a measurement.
{"formula": "La4C5", "space_group": "Pbam", "property": "barrier to an atom's migration", "of": {"atom": "La", "mechanism": "vacancy", "path": "the easiest that leads in all three directions"}, "method": {"name": "r²SCAN in a supercell, on paths from nudged elastic bands in the learned potential PET-MAD", "program": "The DFT code, with UPET 0.3.1 and ASE 3.30 for the paths", "known_error": ""}, "notes": ["The barrier is the least energy, above the lowest form of one isolated vacancy, at which the hops that were found join into one network in three directions. The energy to make the vacancy, its binding to other defects, and zero-point motion are left out.", "The supercell has 72 atoms and repeats every 10.6 Å, with the crystal's lattice held. The vacancy is neutral, since the crystal is a metal.", "The potential's own figures come from structures that the learned potential PET-MAD relaxed and DFT didn't. The potential was trained on r²SCAN.", "An element's sites are numbered in the order in which the structure lists them.", "The search follows a limited number of forms and hops, and can miss a lower path.", "Fixed settings of the search for hops, unless a run says otherwise: BFGS relaxes the defect's forms to 0.015 eV/Å or for 150 steps, whichever comes first. Each hop is first relaxed halfway along, in up to 5 of the roomiest ways past the atoms in between. Only hops that may bear on a barrier, and a few more, get a band, by one of those ways. Another way gets one only if its middle lies below that band's top, so a lower way can be missed. A band starts with 5 to 9 images between its ends, and has springs of 1 eV/Å² and the improved tangent. FIRE moves it to 0.3 eV/Å or for 25 steps, and then, with its top image climbing and looser limits for the others, to 0.04 eV/Å or for 80 steps. A band that passes a resting place is split there. A top image that hasn't settled is then moved on its own, by BFGS. A hop is given up if its ends relax to other places, if over 0.12 eV/Å is left on its top image, or if an atom jumps over 2.2 Å between images. In a larger cell BFGS relaxes each form and saddle to 0.01 eV/Å or for 110 steps, with a saddle kept from moving along its unstable mode, or along its band if none is found. It counts as lost there if its fastest atom's distance to one of its 4 nearest neighbours changes by over 0.3 Å. Any band still running 120 minutes into the search is stopped, and so is any relaxation at 180 minutes.", "Fixed settings of the denser bands in PET-MAD: up to 12 hops that still have no saddle, and may decide the easiest path or the barrier that was asked for, get such bands from two starts, and keep the lower. Those have 7 to 35 images between their ends, whatever number the run has set, and springs of 5 eV/Å². FIRE moves them whole for up to 250 steps, and only then do their top images climb, by BFGS. They are given up 220 minutes into the search, and in this potential the search's other two limits on time are 180 minutes longer than usual.", "Fixed settings of DFT's correction of a hop: it takes up to 10 quasi-Newton steps, which start from the potential's force constants and move no atom over 0.2 Å. They end once the next is predicted to change the energy by under 0.02 eV, or 0.06 after the last that is allowed, and that change is added. A saddle whose first forces reach 0.15 eV/Å (rms) is also tested by a step off it, if any step is left."], "caution": "Some of these results are doubtful; see the notes after them.", "structure": {"cell": {"a": 7.048, "b": 12.71, "c": 3.987}, "sites": [["La", "4g", 0.1119, 0.1979, 0], ["La", "4h", 0.2495, 0.9598, 0.5], ["C", "2a", 0, 0, 0], ["C", "4h", 0.0954, 0.6653, 0.5], ["C", "4h", 0.1371, 0.7656, 0.5]], "relaxed_in": "r²SCAN", "starting_structure": "a guess, made by putting other elements into another crystal's structure, and relaxing or resizing it with learned potentials"}, "values": {"barrier_in_all_three_directions_eV": 1.49, "hops_calculated_in_DFT": [{"between": "La2 and La2", "length_Å": 3.66, "direction": "in the ab plane", "saddle_above_the_lowest_form_eV": 1.09}, {"between": "La2 and La1", "length_Å": 4.0, "saddle_above_the_lowest_form_eV": 1.42}, {"between": "La2 and La1", "length_Å": 3.75, "saddle_above_the_lowest_form_eV": 1.49}, {"between": "La2 and La1", "length_Å": 3.81, "saddle_above_the_lowest_form_eV": 1.74}], "energy_above_the_lowest_form_eV": {"La2": 0.0, "La1": 0.13}, "neighbours_of_the_moving_atom": {"at_the_limiting_saddle": "2 C at 2.35 to 2.63 Å, 4 more C at 2.99 to 3.35 Å and 3 La at 3.41 to 3.60 Å", "nearest_other_atom_there": "La at 4.02 Å", "nearest_C_there_had_they_not_moved": "1.91 to 2.20 Å", "nearest_C_when_it_is_on_its_lattice_site": "9 at 2.64 to 3.02 Å"}, "by_the_learned_potential_alone": {"barrier_in_all_three_directions_without_size_correction_eV": 1.71, "energies_along_the_limiting_hop_without_size_correction_eV": [0.05, 0.22, 0.58, 1.03, 1.51, 1.71, 1.29, 0.37, 0.02], "limiting_hop_bows_by_Å": 0.4}}, "ground_state": {"method": "r²SCAN", "program": "dft", "energy_above_hull_meV_per_atom": 4, "magnetic_order": "none"}, "notes_on_the_results": {"notes": ["As the potential relaxes it in this supercell, without DFT, the vacancy is lowest at La1. It is 0.03 eV higher at La2.", "The potential's figures are counted from its own lowest form, which it puts 0.05 eV below the one that is lowest in r²SCAN.", "The barrier isn't corrected for the strain between the defect and its periodic copies, which is often worth 0.1 eV. The potential's correction, from a cell of 288 atoms (19.0 Å), wasn't applied, since the potential misses r²SCAN's energy for a form or saddle here by over 0.2 eV. With the larger cell's energies, the potential's own barrier would go from 1.71 to 1.76 eV. No elastic band was run there, and its forms and saddles were only relaxed again, so one of them may have turned into another.", "On the potential's vacancy and saddle, r²SCAN found forces of 0.15 eV/Å (rms). Relaxing them in r²SCAN moved atoms by up to 0.29 Å. That took 2 steps for the vacancy and 2 steps for the saddle.", "Of 13 candidate hops, the potential has a finished band for 7. The search dropped 1 of the 13 beforehand, for lying over about 5 eV halfway or for sliding to another resting place. With no correction for the cell's size, it has the limiting hop's top at 1.71 eV. The lowest hops that this calculation left to the potential are one from La2 to La2, of 3.99 Å along c, with its top at 1.33 eV; one from La2 to La2, of 3.68 Å in the ab plane, at 2.11 eV; one from La1 to La1, of 3.76 Å in the ab plane, at 2.30 eV. Those with no finished band include one from La1 to La1, of 3.99 Å along c, whose roughly relaxed middle lies at 2.53 eV.", "The easiest path, which crosses the crystal along c, takes 1.10 eV, by a calculation that rests partly on structures which only the potential relaxed.", "In the supercell the potential has 1.33 eV for the saddle that limits its own easiest path, and on the same structures, with no atom moved, a second potential, PET-OMat, has 0.94 eV."]}, "run_times": {"this_property": ["The learned potential PET-MAD, relaxations and nudged elastic bands for a vacancy's hops, then single points of the smaller cell in PET-OMat (71 atoms, at least 7 paths, minima and saddles relaxed again with 287 atoms): 7.1 min on 16 vCPUs (Intel Xeon).", "The learned potential PET-MAD, finite-difference Hessian to precondition DFT's steps, 6 runs (71 atoms): 64 to 95 s each on 4 vCPUs (AMD EPYC), summing to 7.4 min.", "r²SCAN single point, 21 runs (71 atoms, 36 k-points): 77 s to 3.5 min each on 16 vCPUs, summing to 41 min.", "Together these used 13 vCPU-hours."]}}